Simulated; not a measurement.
{"formula": "TlMoHCl6", "space_group": "P1", "property": "magnetic ground state among collinear orders", "method": {"name": "r²SCAN+U+rVV10 (U = 2.7 eV on Mo)", "program": "dft", "known_error": "On oxides and halides with a U in our tests, it told rightly whether a magnet has a net moment or is an antiferromagnet in 158 of 184, missed measured ordered moments by 0.3 μB on average, and gave an order to 10 of 11 that really have none. Its competing phases and elements may have used any of our builds. Put on one zero, their energies agreed within 0.13 meV per atom in nine of ten, but about one magnetic run in fifty ended in another state."}, "notes": ["The moments are spins alone, and a site's is that within a sphere whose radius is about 0.4 of its atom's shortest bond. That holds only a third to three quarters of a 4d or 5d ion's spin.", "The values with spin–orbit coupling rest on a further run, with no atom moved and the spins started along c. All the others leave it out."], "caution": "Some of these results are doubtful; see the notes after them.", "structure": {"cell": {"a": 6.155, "b": 6.211, "c": 6.698, "alpha": 97.3, "beta": 100.68, "gamma": 111.15}, "sites": [["Tl", "1a", 0, 0, 0], ["Mo", "1a", 0.8778, 0.38, 0.4816], ["H", "1a", 0.8473, 0.8563, 0.4749], ["Cl", "1a", 0.1987, 0.6671, 0.7425], ["Cl", "1a", 0.0941, 0.1189, 0.4993], ["Cl", "1a", 0.6517, 0.6449, 0.4691], ["Cl", "1a", 0.5624, 0.0877, 0.2087], ["Cl", "1a", 0.6801, 0.22, 0.7283], ["Cl", "1a", 1.0589, 0.5396, 0.2209]], "relaxed_in": "r²SCAN+U+rVV10 (U = 2.7 eV on Mo)", "starting_structure": "a calculated one from the Alexandria database"}, "values": {"magnetic_order": "antiferromagnetic", "kind_of_order_is_decided_in_this_method": true, "net_moment_μB_per_formula_unit": 0.0, "site_moments_μB": {"Mo": [1.41, -1.41]}, "with_spin_orbit": {"sizes_of_spin_moments_μB": {"Mo": 1.41}}, "without_it_on_the_same_k_points": {"sizes_of_spin_moments_μB": {"Mo": 1.41}}, "list_of_orders": [{"order": "the ground state's order (spins opposed in all of the Mo–Mo pairs at 6.15 Å, all at 6.21 Å and none at 6.70 Å)", "energy_meV_per_magnetic_atom": -2.1}, {"order": "spins opposed in all of the Mo–Mo pairs at 6.15 Å, all at 6.21 Å and all at 6.70 Å", "energy_meV_per_magnetic_atom": -1.9}, {"order": "spins opposed in none of the Mo–Mo pairs at 6.15 Å, all at 6.21 Å and all at 6.70 Å", "energy_meV_per_magnetic_atom": -1.4}, {"order": "spins opposed in none of the Mo–Mo pairs at 6.15 Å, all at 6.21 Å and none at 6.70 Å", "energy_meV_per_magnetic_atom": -1.3}, {"order": "parallel spins", "energy_meV_per_magnetic_atom": 0}]}, "ground_state": {"method": "r²SCAN+U+rVV10", "program": "dft", "energy_above_hull_meV_per_atom": 71}, "notes_on_the_results": {"notes": ["By their coarse meshes of k-points, the list's energies can be several meV off.", "The crystal's relaxation moved far from the starting structure.", "Spins are opposed in all of the Mo–Mo pairs at 6.15 Å and in all at 6.21 Å. The spins form alternating (1 −1 0) layers, 5.1 Å apart. With its spins parallel, the net moment is 2.00 μB per formula unit, which counts the spin outside the spheres too.", "This is the lowest state found from 13 collinear starts. The list's distances and energies, per Mo, are from rougher runs with fewer k-points, on the structure relaxed from parallel spins. With the full k-points, and relaxed only where that promised a gain, this state lies 2.0 meV per Mo below parallel spins. Relaxing this order promised next to no gain, so its structure is the one to which the parallel start relaxed. The list leaves out further states, from −1.0 up.", "The electrons with a U may settle in several states, and this is the lowest that a search found in this cell.", "The gap in r²SCAN+U+rVV10 may be too narrow, but a U on Mo or W can also open a gap in a crystal that is really a metal."]}}